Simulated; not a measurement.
{"step": "Al(N(CH3)2)2(iPr-amd)* → Al(N(CH3)2)2* + iPr-amd*", "abbreviations": {"iPr-amd": "N,N'-diisopropylacetamidinate, C8H17N2"}, "face": "NiAl(100)", "about": "Part of a network of reactions for the thermal atomic layer deposition of NiAl on itself. The slab was cut from the crystal at rev-vdW-DF2's lattice (a = 2.881 Å), and is 8.6 Å thick, with its lowest 57% of atoms held and Al outermost. In rev-vdW-DF2 its surface energy is 26% above that of the lowest face that was tried, (110), at chemical potentials midway between those of the film's equilibria with its two neighbouring solids. In rev-vdW-DF2's tests of this slab with Cl, CO and an adatom, a finer k-mesh than the energies' moved an energy of adsorption by up to 0.02 eV (1.4%), a wider cell (where the site was the same) by 0.007 eV (0.4%), and more held layers by 0.03 eV (1.9%), where the percentages are of those energies' mean size.", "method": "Plane-wave PAW DFT in our DFT code. rev-vdW-DF2 made the structures and vibrations, from starts that learned potentials proposed, and r²SCAN+rVV10, optB88-vdW and RPBE are single points on those structures. optB88-vdW is close kin to rev-vdW-DF2, so their agreement shows little, and RPBE has no dispersion, so it binds large fragments too weakly. A star marks what is adsorbed. Each fragment is alone in its cell on a clean face, where a film that grows is crowded and rough. Energies are electronic, with no zero-point energy unless they say so. The slab is Al72Ni54, with its lowest 72 atoms held, in a cell of 1.49 nm² by 27.5 Å, with a dipole correction. Its k-mesh is 2×2 shifted for structures and 3×3 shifted for energies, which are extrapolated from a Gaussian smearing of 0.2 eV. Each energy had a search for lower electronic states. rev-vdW-DF2's also tested for a magnet, and the other methods have spin only where it found one. Wavenumbers are with the slab held still, so by the reduced mass the stretch of a bond to one of its atoms is too low, by up to about half where that atom is much the lighter. Reactants and products are each at their lowest found, and apart, from runs that aren't among those timed here. Free molecules and solids were relaxed in rev-vdW-DF2 too, in cells and meshes of their own, and each method has one cutoff for them and the slab. Atoms count as bonded within 1.22 times the sum of their covalent radii plus 0.1 Å, and hollows of different stacking aren't told apart.", "search": "The learned potential PET-MAD began 64 scans, and refined the lowest, which it also tried at 24 other places. Another learned potential climbed from 32 copies of the lowest tops. DFT tried 3 of the lowest paths, and a lower one may exist. Moves between sites and conformers are taken to be faster than the step. One calculator jumped between all these structures, which is the likely cause of any warning on its trajectory's energy.", "known_errors": ["Against 15 barriers of small molecules on Ru, Rh, Ir and NiAl, derived from measurements (three are those of functionals that match molecular beams, one of them RPBE), the mean absolute error was 0.41 eV (46% of the mean size) in rev-vdW-DF2, 0.50 (55%) in r²SCAN+rVV10, 0.35 (39%) in optB88-vdW and 0.16 (18%) in RPBE. On average rev-vdW-DF2 put the 7 from the gas 0.56 eV (77%) too low, the 5 splittings on the surface 0.29 eV (31%) too low and the 3 recombinations 0.28 eV (22%) too high. In rev-vdW-DF2, 29 differences between them of over 0.2 eV (0.87 on average) were 58% off, and 86% had the right sign. So rev-vdW-DF2 missed our pass mark (0.2 eV and 25%, with differences under 50% off and 85% right in sign). RPBE met it. Trends between faces are barely tested. No measured case had a halogen, a precursor or a large ligand, or was on Mo or a silicide.", "In all 26 whole reactions that were checked against tabulated enthalpies (of metal halides, carbonyls and RuO₄), all four methods put the way from the gaseous precursor to the film too far uphill, by a mean 1.6 to 1.9 eV a molecule (47% to 57% of the mean size). Their spread doesn't show this error, and how it's shared among the steps is unknown.", "A random 162 steps were searched again on PET-MAD alone, about three times as hard and from another seed. In rev-vdW-DF2 its top was over 0.1 eV lower (about 14% of a typical barrier) in 24, and that much higher in 11. Only 10 of the lower ones were converged saddles that lead to the products, and those were at most 0.5 eV lower.", "As a test of the program alone, VASP made r²SCAN+rVV10 single points on the same structures for 1099 steps of smaller fragments without spin. Its barriers differed from our DFT code's by a mean 0.004 eV (0.6% of their mean size), and by at most 0.03."], "outcome": "The top is a saddle that was converged on DFT's forces, with a negative curvature along its mode. DFT relaxations from its two sides gave the structures before and after it. Those could stop at 0.05 eV/Å, so either may be a shelf and no true minimum.", "top_above_the_reactants_eV": {"rev-vdW-DF2": 0.72, "r²SCAN+rVV10": 0.84, "optB88-vdW": 0.7, "RPBE": 0.44, "range": "0.40 eV, 59% of their mean size (0.14 eV without RPBE)"}, "top_above_the_free_molecule_eV": {"rev-vdW-DF2": -2.28, "r²SCAN+rVV10": -2.44, "optB88-vdW": -2.45, "RPBE": 0.48, "range": "2.93 eV, 153% of their mean size (0.17 eV without RPBE)", "signs": "differ, but only by RPBE's"}, "reaction_energy_eV": {"rev-vdW-DF2": -1.0, "r²SCAN+rVV10": -1.01, "optB88-vdW": -0.91, "RPBE": -1.67, "range": "0.76 eV, 66% of their mean size (0.10 eV without RPBE)", "signs": "agree"}, "rates": {"about": "By transition-state theory, at kT/h over the highest in free energy of the top and the two sides, with no tunnelling, diffusion or count of equivalent paths. Where two fragments meet, a constant is per site, and is to be multiplied by both coverages. The adsorbate's atoms vibrate harmonically on a rigid slab, with imaginary modes and those under 50 cm⁻¹ raised to that, which understates the entropy of what is loosely bound.", "°C": [200, 300, 400], "forward": {"rev-vdW-DF2_zero_point_change_to_the_top_eV": 0.03, "rev-vdW-DF2_prefactor_over_the_top_at_300_°C_per_s": "1.6e+13", "log10_rate_constant_per_s": {"rev-vdW-DF2": [5.2, 6.6, 7.6], "r²SCAN+rVV10": [3.9, 5.5, 6.7], "optB88-vdW": [5.4, 6.8, 7.8], "RPBE": [8.2, 9.1, 9.7], "range": [4.3, 3.6, 3.0], "range_without_RPBE": [1.5, 1.3, 1.1]}}, "backward": {"rev-vdW-DF2_zero_point_change_to_the_top_eV": -0.01, "rev-vdW-DF2_prefactor_over_the_top_at_300_°C_per_s": "6.5e+11", "log10_rate_constant_per_s": {"rev-vdW-DF2": [-6.4, -3.2, -1.0], "r²SCAN+rVV10": [-7.8, -4.4, -2.0], "optB88-vdW": [-5.2, -2.2, -0.1], "RPBE": [-10.5, -6.6, -3.9], "range": [5.3, 4.4, 3.8], "range_without_RPBE": [2.6, 2.2, 1.9]}}, "from_the_gas": {"about": "Of an ideal gas that is trapped at every collision, and then either leaves or takes this step, on 15 sites a nm².", "collisions_per_site_and_s_at_10_Pa": [5000.0, 4600.0, 4200.0], "log10_chance_per_collision": {"rev-vdW-DF2": [0.0, 0.0, 0.0], "r²SCAN+rVV10": [0.0, 0.0, 0.0], "optB88-vdW": [0.0, 0.0, 0.0], "RPBE": [-16.3, -15.3, -14.5], "range": [16.3, 15.3, 14.5], "range_without_RPBE": [0.0, 0.0, 0.0]}}}, "in_rev-vdW-DF2": {"apart": {"Al(N(CH3)2)2(iPr-amd)*": "Al to 3 Al; C to 1 Al; N to 1 Al (×2); N to 2 Al", "Al(N(CH3)2)2*": "Al to 4 Al and 1 Ni; N to 1 Al (×2)", "iPr-amd*": "N to 1 Al (×2)"}, "along_the_path": {"before": {"eV_against_the_top_on_the_structures_mesh": 0.0, "parting_Al1–N18_Å": 2.23, "bonded": "Al to 2 Al; N to 1 Al (×3)"}, "top": {"eV_against_the_top_on_the_structures_mesh": 0.0, "parting_Al1–N18_Å": 2.39, "bonded": "Al to 2 Al; N to 1 Al (×3)"}, "after": {"eV_against_the_top_on_the_structures_mesh": -0.9, "parting_Al1–N18_Å": 5.42, "bonded": "Al to 4 Al; N to 1 Al (×3)"}}, "at_the_top": {"bonds_to_the_slab_Å": {"Al1–Al(s)": [2.5, 3.09], "N7–Al(s)": [2.02], "N18–Al(s)": [2.06], "N42–Al(s)": [2.04]}, "own_bonds_Å": {"C2–C6": 1.51, "C6–N7": 1.33, "N7–C8": 1.51, "C8–C10": 1.53, "C8–C14": 1.53, "Al1–N18": 2.39, "C6–N18": 1.39, "N18–C19": 1.54, "C19–C21": 1.53, "C19–C25": 1.52, "Al1–N33": 1.82, "C29–N33": 1.45, "N33–C34": 1.44, "Al1–N42": 2.02, "C38–N42": 1.49, "N42–C43": 1.48}, "bader_charge_e": -1.75, "bader_charges_e": {"Al1": 1.21, "C2": 0.01, "C6": 0.92, "N7": -1.33, "C8": 0.28, "C10": 0.01, "C14": 0.02, "N18": -1.38, "C19": 0.26, "C21": 0.01, "C25": 0.02, "C29": 0.34, "N33": -1.39, "C34": 0.36, "C38": 0.25, "N42": -1.48, "C43": 0.29}, "work_function_eV": {"clean": 4.24, "with_it": 3.12}, "largest_move_of_a_slab_atom_Å": 0.23, "wavenumbers_cm-1": "60i 54 61 68 82 88 98 103 110 127 134 137 148 157 176 190 202 209 212 216 223 236 242 255 266 269 288 290 304 305 311 322 332 353 371 384 390 403 420 436 461 470 484 566 582 611 693 728 784 861 883 887 902 906 933 935 967 969 997 999 1012 1054 1066 1079 1094 1096 1098 1113 1120 1123 1130 1137 1141 1157 1197 1241 1250 1268 1301 1331 1344 1348 1351 1367 1368 1374 1390 1391 1401 1409 1411 1414 1416 1418 1420 1421 1426 1428 1430 1432 1438 1441 1448 1450 1451 1454 1462 1469 1487 2734 2810 2826 2834 2837 2853 2854 2875 2919 2930 2930 2937 2938 2942 2949 2971 2977 2989 2991 2994 2995 3004 3009 3011 3014 3031 3052 3081 3110", "structure_Å": "Al1 0.00 0.00 2.36; C2 2.64 1.45 4.31; H3 3.08 0.53 4.72; H4 1.63 1.57 4.71; H5 3.25 2.29 4.67; C6 2.60 1.38 2.80; N7 3.56 0.78 2.12; C8 4.91 0.56 2.75; H9 5.55 0.41 1.86; C10 5.50 1.80 3.45; H11 5.26 1.85 4.52; H12 6.59 1.75 3.35; H13 5.17 2.73 2.96; C14 5.14 -0.71 3.58; H15 4.52 -0.78 4.49; H16 5.00 -1.62 2.98; H17 6.20 -0.70 3.89; N18 1.46 1.88 2.18; C19 0.87 3.16 2.79; H20 0.48 3.68 1.89; C21 1.89 4.14 3.37; H22 1.51 5.16 3.21; H23 2.05 4.01 4.45; H24 2.86 4.08 2.85; C25 -0.36 3.03 3.68; H26 -0.18 2.51 4.63; H27 -1.18 2.53 3.16; H28 -0.70 4.06 3.91; C29 -2.18 0.31 4.13; H30 -2.61 0.59 3.15; H31 -2.78 -0.55 4.52; H32 -2.34 1.16 4.82; N33 -0.78 -0.05 4.00; C34 -0.23 -0.44 5.27; H35 -0.27 0.37 6.02; H36 0.83 -0.74 5.17; H37 -0.78 -1.30 5.71; C38 -0.02 -2.73 2.68; H39 -0.08 -2.71 3.78; H40 0.26 -3.76 2.37; H41 -1.03 -2.50 2.30; N42 0.98 -1.75 2.19; C43 2.24 -2.07 2.89; H44 2.52 -3.13 2.73; H45 3.04 -1.45 2.51; H46 2.14 -1.91 3.98; Al(s) 1.23 -1.79 0.16; Al(s) -0.85 0.25 0.02; Al(s) 3.43 0.31 0.15; Al(s) 1.34 2.18 0.14"}}, "notes": ["Whatever has over nine atoms other than H is in a wider cell than the rest. Each energy is taken against its own cell's clean slab.", "No barrier was sought between the gas and its adsorbed state."], "run_times": ["a search for a fragment's poses with the learned potential PET-MAD (172 atoms): 1,529 s on 16 vCPUs (AMD EPYC).", "a search for a step's saddles with the learned potential PET-MAD (172 atoms): 8,567 s on 16 vCPUs (AMD EPYC).", "rev-vdW-DF2 search for a saddle and its ends in our DFT code, with the learned potential PET-MAD choosing the steps, 2 runs (172 atoms): 648 to 2,561 s each on 16 vCPUs (AMD EPYC, Intel Xeon).", "rev-vdW-DF2 relaxation of a slab in our DFT code (126 atoms): 69 s on 16 vCPUs (Intel Xeon).", "rev-vdW-DF2 single point on a slab in our DFT code, with a search for lower electronic states, 3 runs (126 to 172 atoms): 41 to 721 s each on 16 vCPUs (AMD EPYC).", "r²SCAN+rVV10 single point on a slab in our DFT code, with a search for lower electronic states, 2 runs (126 to 172 atoms): 311 s each on 16 vCPUs (AMD EPYC, Intel Xeon).", "optB88-vdW single point on a slab in our DFT code, with a search for lower electronic states, 2 runs (126 to 172 atoms): 87 to 259 s each on 16 vCPUs (AMD EPYC, Intel Xeon).", "RPBE single point on a slab in our DFT code, with a search for lower electronic states, 2 runs (126 to 172 atoms): 196 to 262 s each on 16 vCPUs (Intel Xeon).", "searches for saddles and their ends with a learned potential, and not DFT (172 atoms): 14 s on one shared H100.", "rev-vdW-DF2 force constants of an adsorbate by finite differences in our DFT code, 8 runs (172 atoms): 853 to 3,035 s each on 16 vCPUs (AMD EPYC, Intel Xeon)."]}